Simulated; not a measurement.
{"material": "IrO₂ on GaN(0001)", "family": "contacts to nitride semiconductors", "design": {"semiconductor": "GaN", "face": "(0001)", "contact": "IrO2"}, "name": "IrO₂ on GaN(0001)", "semiconductor": "GaN", "semiconductor_face": "(0001)", "contact": "IrO2", "contact_structure": "rutile type", "contact_space_group": "P4_2/mnm", "spin": "none, so any magnetic order is left out", "terminating_element": null, "segregated_element": null, "method": "Periodic cells of alternating semiconductor and contact, each with two interfaces and its own orientation of the contact, which takes the strain. The learned potential PET-MAD chose each cell's endings and arrangement. Our DFT code then relaxed all but the semiconductor's middle in r²SCAN (PAW, 480 eV). A barrier joins r²SCAN's Fermi level to the bulk's HSE06 band edges through the electrostatic potential in that middle, with spin–orbit coupling in the valence edge. It is the named face's, and the interface energy is the mean of that face's and the opposite one's. The interface energy is against the bulk semiconductor and the strained contact, whose strain energy is the learned potential's, at the chemical potentials given, which are in the middle of any range that is left free, and against the pure element for any added atoms. That with no reservoir has each cell at the potentials that favour it least, of those that the two crystals allow. A relaxation has settled once its forces are under 0.12 eV/Å and the next step promises under 0.03 eV, or once they are under 0.35 eV/Å and two steps have gained under 0.03 eV.", "check_against_measurements": {"summary": "This method failed its comparison with measurements on such contacts. Against published electron barriers of 13 contacts on GaN and AlN, it was 1.16 eV off (root mean square), though studies of n-type and p-type layers differ by more than that among themselves. Within one study, the difference between two contacts was 1.00 eV off, which is worse than the 0.42 eV of predicting none. AlGaN₂, BN, most compounds and interface energies are unchecked. That comparison came before the search was made to favour stoichiometric faces, and a rerun of most of its cases was still worse than predicting none. The calculated gaps of GaN and AlN are 3.15 and 5.61 eV, against a measured 3.43 (Liu et al., MRS Proceedings) and 6.02 (Physical Review B 82, 075208, 2010). So these values are this method's, and aren't known to be a real contact's.", "properties": {}}, "notes": ["on this polar face the barrier is rough, as the potential's slope in the semiconductor's middle is followed in a straight line to the face", "every interface is clean and at 0 K; the search lets the outer 3 to 4 Å of each crystal mix, which for a reactive metal can take up most or all of the contact, as that may be only 11 Å thick", "the search is short and can miss the lowest arrangement, and the barriers have no image lowering or band bending", "the k-mesh is shifted to leave out the zone's centre, so states at a band's very edge aren't sampled; a negative barrier means that the Fermi level lies in the band, and its size is rough", "VASP supplied the band edges' small steps from the k-mesh to the true extrema, and the spin–orbit shift", "in choosing the cells, any more or less N than a stoichiometric face has was priced at whichever end of the semiconductor's range of chemical potentials favours it least", "the search could add or remove outer atoms, so the element that meets the contact needn't be the one that usually ends this face"], "caution": "Some of these results are doubtful; see the notes after them.", "electron_barrier_eV": 2.79, "hole_barrier_eV": 0.37, "hse06_band_gap_eV": 3.15, "interface_energy_J_per_m2": -1.44, "interface_energy_with_no_reservoir_J_per_m2": 0.44, "values_are": "means over the cells", "cells_without_a_result": 0, "barrier_standard_error_eV": 0.27, "barrier_standard_error_is": "from the 0.27 eV by which such a contact's cells usually scatter", "chemical_potentials_against_the_elements_eV": {"Ga": -0.65, "N": -0.65, "Ir": -1.42, "O": -0.71}, "cells": [{"contact_face": "(101)", "contact_strains_percent": [0.6, -5.3], "area_angstrom2": 70.4, "formula": "Ga80Ir24N71O63", "electron_barrier_eV": 2.79, "hole_barrier_eV": 0.37, "interface_energy_J_per_m2": -1.44, "rough_electron_barrier_at_the_opposite_face_eV": 0.28, "k_mesh": [6, 2, 1], "largest_force_eV_per_angstrom": 0.11, "relaxation_settled": true, "thickest_mixed_layer_angstrom": 1.1, "contact_atoms": 87, "contact_atoms_over_3.6_angstrom_from_the_semiconductors": 47, "structure_from_the_learned_potential": {"lattice_angstrom": [[0.0, 5.523, 0.0], [-12.754, 0.0, 0.0], [5.504, -0.681, 37.056]], "species": ["O", "O", "O", "O", "O", "O", "Ir", "Ir", "Ir", "Ir", "Ir", "Ir", "O", "O", "O", "O", "O", "O", "O", "O", "O", "O", "O", "O", "Ga", "Ga", "Ga", "Ga", "Ga", "Ga", "Ga", "Ga", "O", "O", "N", "N", "N", "N", "N", "N", "N", "N", "Ga", "Ga", "Ga", "Ga", "Ga", "Ga", "Ga", "Ga", "N", "N", "N", "N", "N", "N", "N", "N", "Ga", "Ga", "Ga", "Ga", "Ga", "Ga", "Ga", "Ga", "N", "N", "N", "N", "N", "N", "N", "N", "Ga", "Ga", "Ga", "Ga", "Ga", "Ga", "Ga", "Ga", "N", "N", "N", "N", "N", "N", "N", "N", "Ga", "Ga", "Ga", "Ga", "Ga", "Ga", "Ga", "Ga", "N", "N", "N", "N", "N", "N", "N", "N", "Ga", "Ga", "Ga", "Ga", "Ga", "Ga", "Ga", "Ga", "N", "N", "N", "N", "N", "N", "N", "N", "Ga", "Ga", "Ga", "Ga", "Ga", "Ga", "Ga", "Ga", "N", "N", "N", "N", "N", "N", "N", "N", "Ga", "Ga", "Ga", "Ga", "Ga", "Ga", "Ga", "Ga", "N", "N", "N", "N", "N", "N", "N", "N", "Ga", "Ga", "Ga", "Ga", "Ga", "Ga", "Ga", "Ga", "O", "N", "N", "N", "N", "N", "N", "N", "Ga", "Ga", "Ga", "Ga", "Ga", "Ga", "Ga", "Ga", "O", "O", "O", "O", "O", "O", "O", "O", "O", "O", "O", "O", "Ir", "Ir", "Ir", "Ir", "Ir", "Ir", "O", "O", "O", "O", "O", "O", "O", "O", "O", "O", "O", "O", "Ir", "Ir", "Ir", "Ir", "Ir", "Ir", "O", "O", "O", "O", "O", "O", "O", "O", "O", "O", "O", "O", "Ir", "Ir", "Ir", "Ir", "Ir", "Ir", "O", "O", "O", "O", "O", "O"], "cartesian_positions_angstrom": [[-0.471, -0.157, -16.266], [-0.74, 2.587, -16.215], [-4.611, 5.344, -16.176], [-9.253, 2.557, -16.194], [-4.965, 2.577, -16.153], [-8.897, 5.323, -16.158], [-12.311, 1.309, -15.362], [-5.863, 4.118, -15.322], [-1.605, 4.104, -15.322], [-8.01, 1.352, -15.325], [-10.187, 4.088, -15.342], [-3.716, 1.34, -15.295], [-7.221, 2.987, -14.502], [-11.262, -0.058, -14.493], [-6.815, 0.084, -14.414], [-11.39, 2.819, -14.482], [-2.544, 0.045, -14.44], [-2.788, 2.868, -14.26], [-0.517, 1.418, -13.517], [-8.842, 1.39, -13.471], [-0.815, 4.164, -13.368], [-4.372, 1.203, -13.328], [-4.925, 4.31, -13.328], [-9.533, 3.955, -13.237], [-1.617, 2.629, -12.759], [-3.263, 5.301, -12.767], [-11.062, 2.724, -12.67], [-12.597, 5.503, -12.608], [-8.012, 2.869, -12.694], [-6.156, 5.733, -12.696], [-4.784, 2.74, -12.434], [-9.523, 0.084, -12.427], [-6.445, 1.996, -12.326], [-11.086, 0.947, -12.303], [-1.622, 2.69, -10.836], [-3.167, 5.444, -10.848], [-11.204, 2.913, -10.724], [-0.055, 5.49, -10.668], [-8.09, 2.863, -10.686], [-4.68, 2.756, -10.563], [-6.34, 5.445, -10.759], [-9.474, 0.052, -10.528], [-12.74, 1.839, -10.1], [-1.598, 4.534, -10.085], [-6.439, 1.855, -10.164], [-3.139, 1.763, -10.044], [-11.152, 4.688, -9.989], [-9.61, 1.928, -10.001], [-4.764, 4.594, -10.013], [-7.927, 4.619, -9.961], [-1.606, 4.571, -8.145], [0.0, 1.85, -8.151], [-3.163, 1.796, -8.121], [-6.389, 1.838, -8.169], [-11.159, 4.623, -8.07], [-4.768, 4.61, -8.1], [-9.582, 1.872, -8.074], [-7.944, 4.614, -8.045], [-0.014, 0.007, -7.47], [-4.787, 2.739, -7.496], [-1.588, 2.745, -7.457], [-11.174, 2.779, -7.437], [-6.36, 0.025, -7.441], [-9.556, 0.021, -7.437], [-3.173, 5.498, -7.435], [-7.958, 2.763, -7.446], [-9.564, 0.005, -5.498], [-11.168, 2.764, -5.502], [-6.365, 0.006, -5.504], [-7.965, 2.76, -5.504], [-3.182, -0.006, -5.505], [-4.779, 2.756, -5.54], [-0.009, 0.004, -5.525], [-1.594, 2.759, -5.519], [-11.162, 4.609, -4.866], [-0.002, 1.839, -4.86], [-7.966, 4.606, -4.865], [-9.564, 1.847, -4.862], [-4.78, 4.593, -4.867], [-6.37, 1.844, -4.861], [-1.589, 4.598, -4.861], [-3.19, 1.84, -4.868], [-11.16, 4.602, -2.917], [0.0, 1.841, -2.917], [-7.971, 4.602, -2.917], [-9.565, 1.841, -2.917], [-4.783, 4.602, -2.917], [-6.377, 1.841, -2.917], [-1.594, 4.602, -2.917], [-3.188, 1.841, -2.917], [-9.565, 0.0, -2.277], [-11.16, 2.761, -2.277], [-6.377, 0.0, -2.277], [-7.971, 2.761, -2.277], [-3.188, 0.0, -2.277], [-4.783, 2.761, -2.277], [0.0, 0.0, -2.277], [-1.594, 2.761, -2.277], [-9.565, 0.0, -0.32], [-11.16, 2.761, -0.32], [-6.377, 0.0, -0.32], [-7.971, 2.761, -0.32], [-3.188, 0.0, -0.32], [-4.783, 2.761, -0.32], [0.0, 0.0, -0.32], [-1.594, 2.761, -0.32], [-11.16, 4.602, 0.32], [0.0, 1.841, 0.32], [-7.971, 4.602, 0.32], [-9.565, 1.841, 0.32], [-4.783, 4.602, 0.32], [-6.377, 1.841, 0.32], [-1.594, 4.602, 0.32], [-3.188, 1.841, 0.32], [-11.16, 4.602, 2.277], [0.0, 1.841, 2.277], [-7.971, 4.602, 2.277], [-9.565, 1.841, 2.277], [-4.783, 4.602, 2.277], [-6.377, 1.841, 2.277], [-1.594, 4.602, 2.277], [-3.188, 1.841, 2.277], [-9.565, 0.0, 2.917], [-11.16, 2.761, 2.917], [-6.377, 0.0, 2.917], [-7.971, 2.761, 2.917], [-3.188, 0.0, 2.917], [-4.783, 2.761, 2.917], [0.0, 0.0, 2.917], [-1.594, 2.761, 2.917], [-9.573, 0.005, 4.872], [-11.161, 2.766, 4.866], [-6.378, -0.006, 4.86], [-7.978, 2.75, 4.86], [-3.184, -0.006, 4.859], [-4.784, 2.755, 4.861], [-0.001, 0.006, 4.863], [-1.587, 2.769, 4.867], [-11.173, 4.602, 5.523], [0.004, 1.842, 5.53], [-7.975, 4.59, 5.49], [-9.577, 1.85, 5.533], [-4.778, 4.599, 5.505], [-6.381, 1.837, 5.51], [-1.587, 4.612, 5.534], [-3.179, 1.837, 5.498], [-7.984, 4.566, 7.423], [-3.172, 1.828, 7.427], [-4.787, 4.59, 7.444], [-12.746, 1.849, 7.467], [-6.383, 1.826, 7.452], [-11.173, 4.61, 7.467], [-1.58, 4.631, 7.481], [-9.587, 1.855, 7.492], [-9.562, -0.009, 8.034], [-6.406, 5.491, 8.07], [-4.757, 2.735, 8.073], [-1.591, 2.775, 8.106], [-3.201, 5.523, 8.123], [-7.973, 2.744, 8.137], [-11.196, 2.791, 8.194], [-12.732, 0.03, 8.19], [-9.486, 5.451, 9.9], [-6.469, 5.464, 9.988], [-4.725, 2.705, 9.99], [-1.618, 2.828, 10.003], [-3.274, 5.516, 10.068], [-11.252, 2.869, 10.123], [-7.933, 2.72, 10.095], [-12.684, 0.083, 10.141], [-6.308, 1.802, 10.636], [-4.864, 4.564, 10.639], [-1.596, 4.737, 10.751], [-3.119, 1.85, 10.781], [-7.998, 4.576, 10.821], [-0.101, 1.921, 10.876], [-9.621, 2.116, 10.87], [-11.084, 4.738, 10.962], [-9.603, 3.736, 11.95], [-10.229, 0.798, 12.018], [-1.696, 0.935, 12.003], [-5.609, 3.775, 12.196], [-5.703, 1.012, 12.236], [-1.433, 3.688, 12.304], [-12.251, 2.19, 12.862], [-7.72, 4.997, 12.845], [-3.627, 2.238, 12.872], [-11.918, 4.908, 12.914], [-3.46, 4.987, 12.975], [-7.96, 2.188, 12.972], [-11.061, 0.948, 13.743], [-8.838, 3.717, 13.756], [-2.524, 0.947, 13.765], [-4.595, 3.717, 13.774], [-6.764, 0.958, 13.769], [-0.366, 3.709, 13.79], [-10.137, 2.489, 14.608], [-9.778, 5.251, 14.612], [-1.266, 5.233, 14.661], [-1.59, 2.456, 14.673], [-5.834, 2.446, 14.656], [-5.534, 5.207, 14.664], [-7.637, 1.105, 15.56], [-11.881, 1.124, 15.575], [-3.36, 1.109, 15.588], [-8.017, 3.867, 15.575], [-12.242, 3.881, 15.58], [-3.735, 3.858, 15.579], [-8.89, 5.437, 16.421], [-0.368, 5.441, 16.449], [-4.616, 5.426, 16.439], [-10.997, 2.679, 16.431], [-2.485, 2.669, 16.457], [-6.75, 2.666, 16.426], [-9.748, 1.472, 17.288], [-1.228, 1.473, 17.326], [-5.491, 1.465, 17.295], [-10.135, 4.237, 17.298], [-1.62, 4.232, 17.322], [-5.87, 4.219, 17.291], [-7.625, 2.878, 18.203], [-11.846, 2.876, 18.239], [-3.355, 2.872, 18.242], [-8.019, 0.12, 18.203], [-12.251, 0.118, 18.235], [-3.757, 0.106, 18.235], [-8.876, 1.689, 19.072], [-0.345, 1.68, 19.108], [-4.62, 1.673, 19.084], [-10.994, 4.45, 19.093], [-2.5, 4.442, 19.108], [-6.766, 4.444, 19.058], [-9.742, 3.238, 19.957], [-1.215, 3.247, 19.966], [-5.489, 3.25, 19.922], [-10.148, 0.508, 19.944], [-1.629, 0.492, 19.955], [-5.895, 0.47, 19.936]]}, "structure_relaxed_in_r2scan": {"lattice_angstrom": [[0.0, 5.523, 0.0], [-12.754, 0.0, 0.0], [5.514, -0.721, 37.056]], "species": ["O", "O", "O", "O", "O", "O", "Ir", "Ir", "Ir", "Ir", "Ir", "Ir", "O", "O", "O", "O", "O", "O", "O", "O", "O", "O", "O", "O", "Ga", "Ga", "Ga", "Ga", "Ga", "Ga", "Ga", "Ga", "O", "O", "N", "N", "N", "N", "N", "N", "N", "N", "Ga", "Ga", "Ga", "Ga", "Ga", "Ga", "Ga", "Ga", "N", "N", "N", "N", "N", "N", "N", "N", "Ga", "Ga", "Ga", "Ga", "Ga", "Ga", "Ga", "Ga", "N", "N", "N", "N", "N", "N", "N", "N", "Ga", "Ga", "Ga", "Ga", "Ga", "Ga", "Ga", "Ga", "N", "N", "N", "N", "N", "N", "N", "N", "Ga", "Ga", "Ga", "Ga", "Ga", "Ga", "Ga", "Ga", "N", "N", "N", "N", "N", "N", "N", "N", "Ga", "Ga", "Ga", "Ga", "Ga", "Ga", "Ga", "Ga", "N", "N", "N", "N", "N", "N", "N", "N", "Ga", "Ga", "Ga", "Ga", "Ga", "Ga", "Ga", "Ga", "N", "N", "N", "N", "N", "N", "N", "N", "Ga", "Ga", "Ga", "Ga", "Ga", "Ga", "Ga", "Ga", "N", "N", "N", "N", "N", "N", "N", "N", "Ga", "Ga", "Ga", "Ga", "Ga", "Ga", "Ga", "Ga", "O", "N", "N", "N", "N", "N", "N", "N", "Ga", "Ga", "Ga", "Ga", "Ga", "Ga", "Ga", "Ga", "O", "O", "O", "O", "O", "O", "O", "O", "O", "O", "O", "O", "Ir", "Ir", "Ir", "Ir", "Ir", "Ir", "O", "O", "O", "O", "O", "O", "O", "O", "O", "O", "O", "O", "Ir", "Ir", "Ir", "Ir", "Ir", "Ir", "O", "O", "O", "O", "O", "O", "O", "O", "O", "O", "O", "O", "Ir", "Ir", "Ir", "Ir", "Ir", "Ir", "O", "O", "O", "O", "O", "O"], "cartesian_positions_angstrom": [[-0.472, -0.155, -16.269], [-0.742, 2.602, -16.21], [-4.622, 5.358, -16.17], [-9.259, 2.579, -16.196], [-4.986, 2.592, -16.158], [-8.917, 5.339, -16.155], [-12.324, 1.31, -15.364], [-5.872, 4.128, -15.317], [-1.613, 4.112, -15.312], [-8.035, 1.361, -15.321], [-10.194, 4.095, -15.335], [-3.739, 1.35, -15.285], [-7.208, 2.971, -14.495], [-11.266, -0.057, -14.479], [-6.835, 0.083, -14.401], [-11.39, 2.81, -14.488], [-2.532, 0.076, -14.438], [-2.804, 2.87, -14.255], [-0.495, 1.424, -13.49], [-8.875, 1.404, -13.459], [-0.844, 4.172, -13.347], [-4.379, 1.201, -13.309], [-4.929, 4.318, -13.302], [-9.535, 3.949, -13.218], [-1.622, 2.616, -12.772], [-3.257, 5.298, -12.782], [-11.045, 2.688, -12.687], [-12.576, 5.489, -12.634], [-8.009, 2.87, -12.714], [-6.156, 5.738, -12.7], [-4.796, 2.739, -12.442], [-9.511, 0.075, -12.425], [-6.452, 1.996, -12.304], [-11.078, 0.926, -12.253], [-1.62, 2.683, -10.829], [-3.168, 5.442, -10.845], [-11.199, 2.91, -10.727], [-0.054, 5.481, -10.67], [-8.092, 2.859, -10.678], [-4.677, 2.752, -10.562], [-6.334, 5.441, -10.745], [-9.462, 0.048, -10.517], [-12.737, 1.833, -10.119], [-1.597, 4.527, -10.1], [-6.441, 1.851, -10.178], [-3.137, 1.757, -10.051], [-11.149, 4.684, -10.001], [-9.613, 1.925, -10.007], [-4.756, 4.59, -10.018], [-7.921, 4.613, -9.958], [-1.605, 4.569, -8.146], [0.003, 1.847, -8.155], [-3.163, 1.795, -8.119], [-6.388, 1.838, -8.165], [-11.156, 4.622, -8.072], [-4.766, 4.607, -8.096], [-9.582, 1.87, -8.071], [-7.942, 4.613, -8.035], [-0.013, 0.004, -7.477], [-4.785, 2.737, -7.498], [-1.586, 2.743, -7.462], [-11.174, 2.776, -7.441], [-6.357, 0.022, -7.441], [-9.556, 0.018, -7.438], [-3.171, 5.494, -7.438], [-7.958, 2.761, -7.445], [-9.563, 0.004, -5.5], [-11.168, 2.763, -5.504], [-6.364, 0.005, -5.504], [-7.964, 2.758, -5.504], [-3.181, -0.008, -5.507], [-4.778, 2.754, -5.542], [-0.008, 0.003, -5.529], [-1.593, 2.757, -5.523], [-11.162, 4.608, -4.861], [-0.002, 1.838, -4.856], [-7.965, 4.605, -4.859], [-9.564, 1.846, -4.856], [-4.778, 4.593, -4.861], [-6.37, 1.843, -4.855], [-1.589, 4.597, -4.856], [-3.189, 1.838, -4.863], [-11.16, 4.602, -2.917], [0.0, 1.841, -2.917], [-7.971, 4.602, -2.917], [-9.565, 1.841, -2.917], [-4.783, 4.602, -2.917], [-6.377, 1.841, -2.917], [-1.594, 4.602, -2.917], [-3.188, 1.841, -2.917], [-9.565, 0.0, -2.277], [-11.16, 2.761, -2.277], [-6.377, 0.0, -2.277], [-7.971, 2.761, -2.277], [-3.188, 0.0, -2.277], [-4.783, 2.761, -2.277], [0.0, 0.0, -2.277], [-1.594, 2.761, -2.277], [-9.565, 0.0, -0.32], [-11.16, 2.761, -0.32], [-6.377, 0.0, -0.32], [-7.971, 2.761, -0.32], [-3.188, 0.0, -0.32], [-4.783, 2.761, -0.32], [0.0, 0.0, -0.32], [-1.594, 2.761, -0.32], [-11.16, 4.602, 0.32], [0.0, 1.841, 0.32], [-7.971, 4.602, 0.32], [-9.565, 1.841, 0.32], [-4.783, 4.602, 0.32], [-6.377, 1.841, 0.32], [-1.594, 4.602, 0.32], [-3.188, 1.841, 0.32], [-11.16, 4.602, 2.277], [0.0, 1.841, 2.277], [-7.971, 4.602, 2.277], [-9.565, 1.841, 2.277], [-4.783, 4.602, 2.277], [-6.377, 1.841, 2.277], [-1.594, 4.602, 2.277], [-3.188, 1.841, 2.277], [-9.565, 0.0, 2.917], [-11.16, 2.761, 2.917], [-6.377, 0.0, 2.917], [-7.971, 2.761, 2.917], [-3.188, 0.0, 2.917], [-4.783, 2.761, 2.917], [0.0, 0.0, 2.917], [-1.594, 2.761, 2.917], [-9.572, 0.002, 4.865], [-11.16, 2.763, 4.859], [-6.378, -0.009, 4.852], [-7.977, 2.746, 4.852], [-3.184, -0.01, 4.851], [-4.784, 2.751, 4.853], [0.002, 0.003, 4.855], [-1.585, 2.766, 4.86], [-11.172, 4.599, 5.523], [0.008, 1.838, 5.528], [-7.976, 4.586, 5.488], [-9.577, 1.848, 5.532], [-4.779, 4.595, 5.5], [-6.381, 1.833, 5.506], [-1.584, 4.611, 5.527], [-3.178, 1.832, 5.493], [-7.984, 4.56, 7.418], [-3.169, 1.819, 7.418], [-4.786, 4.581, 7.436], [-12.74, 1.842, 7.463], [-6.382, 1.819, 7.445], [-11.172, 4.604, 7.464], [-1.575, 4.627, 7.469], [-9.585, 1.85, 7.489], [-9.561, -0.015, 8.023], [-6.406, 5.482, 8.057], [-4.753, 2.725, 8.06], [-1.586, 2.769, 8.084], [-3.197, 5.51, 8.104], [-7.971, 2.735, 8.13], [-11.192, 2.784, 8.191], [-12.729, 0.022, 8.184], [-9.476, 5.436, 9.888], [-6.462, 5.445, 9.979], [-4.717, 2.684, 9.982], [-1.609, 2.823, 9.977], [-3.268, 5.497, 10.053], [-11.251, 2.87, 10.125], [-7.924, 2.704, 10.092], [-12.677, 0.075, 10.146], [-6.298, 1.778, 10.608], [-4.86, 4.54, 10.607], [-1.594, 4.724, 10.732], [-3.098, 1.829, 10.732], [-7.992, 4.554, 10.804], [-0.105, 1.92, 10.854], [-9.62, 2.125, 10.875], [-11.056, 4.749, 10.95], [-9.594, 3.752, 11.945], [-10.231, 0.806, 12.021], [-1.705, 0.971, 11.992], [-5.619, 3.819, 12.193], [-5.688, 1.052, 12.243], [-1.45, 3.684, 12.295], [-12.27, 2.193, 12.895], [-7.706, 5.022, 12.874], [-3.645, 2.274, 12.92], [-11.895, 4.913, 12.956], [-3.438, 5.002, 13.015], [-7.992, 2.199, 13.004], [-11.064, 0.967, 13.759], [-8.836, 3.738, 13.772], [-2.528, 0.971, 13.776], [-4.596, 3.743, 13.779], [-6.771, 0.985, 13.767], [-0.371, 3.736, 13.794], [-10.15, 2.52, 14.622], [-9.77, 5.28, 14.626], [-1.248, 5.274, 14.668], [-1.6, 2.487, 14.684], [-5.859, 2.489, 14.66], [-5.526, 5.243, 14.674], [-7.642, 1.127, 15.585], [-11.875, 1.14, 15.589], [-3.356, 1.124, 15.618], [-8.028, 3.886, 15.605], [-12.24, 3.904, 15.591], [-3.738, 3.882, 15.611], [-8.892, 5.451, 16.429], [-0.363, 5.453, 16.452], [-4.616, 5.439, 16.443], [-11.006, 2.692, 16.437], [-2.49, 2.68, 16.462], [-6.759, 2.678, 16.43], [-9.754, 1.474, 17.292], [-1.23, 1.479, 17.326], [-5.491, 1.472, 17.286], [-10.141, 4.243, 17.302], [-1.619, 4.234, 17.317], [-5.88, 4.231, 17.281], [-7.62, 2.867, 18.213], [-11.845, 2.867, 18.249], [-3.35, 2.86, 18.255], [-8.03, 0.109, 18.217], [-12.261, 0.11, 18.246], [-3.766, 0.095, 18.24], [-8.876, 1.679, 19.083], [-0.353, 1.668, 19.112], [-4.621, 1.659, 19.086], [-10.999, 4.439, 19.102], [-2.506, 4.43, 19.112], [-6.767, 4.429, 19.058], [-9.733, 3.228, 19.957], [-1.214, 3.235, 19.969], [-5.475, 3.237, 19.916], [-10.169, 0.501, 19.946], [-1.651, 0.476, 19.952], [-5.906, 0.452, 19.926]]}}], "notes_on_the_results": {"notes": ["at hole barriers under 0.55 eV the Fermi level is inside r²SCAN's own valence band, whose holes may hold the barrier up", "a negative interface energy may mean that the two crystals gain by reacting, or may come from where a free chemical potential was put in its range. The barrier is that of the arrangements found, and another search could give a different one", "the search could add or remove atoms at the chemical potentials given, as if from a reservoir, and the interface energy includes what that gained; had the two crystals been their only source, with pure elements left over, the same cells would give 0.44 J/m², or less if those elements reacted in turn"]}, "run_times": ["structure search with the learned potential PET-MAD, 2 runs (169 to 238 atoms): 1,096 to 1,524 s each on 16 vCPUs (AMD EPYC).", "r²SCAN relaxation in our DFT code (238 atoms): 197 s on 16 vCPUs (AMD EPYC).", "r²SCAN single point in our DFT code (238 atoms): 1,432 s on 16 vCPUs (AMD EPYC)."]}